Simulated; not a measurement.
{"formula": "LaPd2As2", "space_group": "I4/mmm", "property": "sound speeds, the Debye temperature, and rough estimates of the thermal conductivity", "method": {"name": "Christoffel's equation for sound, starting from the crystal as relaxed in AM05", "program": "VASP 6.6.1", "run_in": "AM05", "by_quantity": ["Debye temperature, longitudinal speed of sound, transverse speed of sound: AM05, from the elastic constants"], "in_general": "The elastic constants, from strained cells in the ground state's own method, give the speeds and the Debye temperature. Cahill's model gives the conductivity of a glass, and Slack's formula a rough one for the crystal, with no scattering calculated and the anharmonicity guessed from Poisson's ratio. In our test on 51 measured crystals, with r²SCAN's elastic constants, Slack's was typically off by a factor of 2.6, either way. The ground state's own program gives the stresses. Our own scripts fit the elastic constants to them, and apply the published formulas."}, "values": {"longitudinal_sound_speed_of_a_polycrystal_in_km/s": 4.48, "shear_sound_speed_of_a_polycrystal_in_km/s": 2.25, "Debye_mean_of_the_sound_speeds_in_km/s": 2.51, "highest_sound_speed_in_any_direction_in_km/s": 4.68, "lowest_sound_speed_in_any_direction_in_km/s": 1.85, "acoustic_impedance_of_a_polycrystal_in_MRayl": 39.4, "Debye_temperature_from_the_elastic_constants_in_K": 280, "least_lattice_thermal_conductivity_at_300_K_by_Cahill's_model_in_W/(m_K)": 0.66, "lattice_thermal_conductivity_at_300_K_by_Slack's_formula_in_W/(m_K)": null}, "structure": {"cell": {"a": 4.276, "c": 10.361}, "sites": [["La", "2a", 0, 0, 0], ["Pd", "4d", 0, 0.5, 0.25], ["As", "4e", 0, 0, 0.3792]], "relaxed_in": "AM05", "starting_structure": "a calculated one from the Materials Project"}, "notes_on_the_results": {"notes": ["Sound, from the elastic constants by VASP's AM05: in a polycrystal 4.48 km/s lengthwise and 2.25 in shear, from a bulk modulus of 117 GPa, a shear modulus of 44.4 GPa and a density of 8.79 g/cm³. Its acoustic impedance is 39.4 MRayl.", "The three waves' speeds in km/s are 4.52, 2.50 and 2.00 along a; 4.34, 2.50 and 2.50 along c. Over all directions they range from 1.85 to 4.68.", "Debye temperature: 280 K, from a mean speed of 2.51 km/s, which is over the single crystal's directions and weights the slowest waves most.", "Cahill's model gives 0.66 W/(m K) at 300 K for the conductivity that its lattice would have as a glass, which is roughly the least that it could have.", "In AM05 it is a metal, whose electrons carry and scatter heat, so Slack's estimate is left out."]}, "run_times": {"this_calculation": ["The learned potential PET-OMat, finite-difference Hessian to precondition DFT's relaxation, 4 runs (5 atoms): 9 to 11 s each on 4 vCPUs (AMD EPYC), summing to 40 s.", "VASP, AM05 relaxation in a fixed cell for the elastic constants, 4 runs (5 atoms, 16×16×16 k-mesh): from 11 min (2 steps) to 83 min (4 steps) on 16 vCPUs, summing to 3.1 h.", "Together these used 50 vCPU-hours."]}}